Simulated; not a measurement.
{"formula": "Ba2CuGe2O7", "space_group": "P-42_1m", "property": "band gap", "method": {"name": "HSE06, without phonons or spin–orbit coupling", "program": "dft", "known_error": "In our tests on nine magnetic oxides of copper, HSE06's gap was always wider than the measured one, by 1.4 eV on average."}, "notes": ["HSE06's band edges were sought on its k-mesh, at points where the ground state's bands lie at or near their edges, and where its own levels pointed to a narrower gap. So a place that symmetry doesn't fix is usually taken from those bands, and is only rough.", "Excitations within a partly filled d shell can absorb light far below this gap.", "Coordinates of k are in the reciprocal axes of the conventional cell.", "The remaining notes are on the crystal's structure and ground state.", "r²SCAN can choose the wrong magnetic order, or give one to a crystal that really has none."], "caution": "The crystal's structure or ground state is in some doubt; see the notes after the results.", "structure": {"cell": {"a": 8.513, "c": 5.418}, "sites": [["Ba", "4e", 0.1664, 0.6664, 0.4922], ["Cu", "2a", 0, 0, 0], ["Ge", "4e", 0.3615, 0.8615, 0.0226], ["O", "2c", 0, 0.5, 0.8497], ["O", "4e", 0.3667, 0.8667, 0.7045], ["O", "8f", 0.0816, 0.1856, 0.8355]], "relaxed_in": "r²SCAN", "starting_structure": "a calculated one from the Materials Project"}, "values": {"band_gap_eV": 3.95, "gap_type": "indirect, but nearly direct", "valence_top_at": "X", "conduction_bottom_at": "near k = (0, 0, 0.17)", "least_direct_gap_eV": 3.98, "least_direct_gap_at": "Γ", "sizes_of_the_largest_moments_within_atomic_spheres_μB": {"Cu": 0.76}}, "ground_state": {"method": "r²SCAN", "program": "dft", "energy_above_hull_meV_per_atom": 29, "band_gap_eV": 1.43, "magnetic_order": "antiferromagnetic"}, "notes_on_the_results": {"notes": ["The remaining notes are on the crystal's structure and ground state.", "In rougher runs, whose k-points may differ, another magnetic order has nearly the lowest one's energy, and a gap in r²SCAN that is about 0.3 eV narrower."]}, "run_times": {"this_property": ["HSE06 single point with band energies (24 atoms, 16 k-points, bands at 2 k-points, spin-polarised): 67 s on 16 vCPUs (AMD EPYC)."]}}